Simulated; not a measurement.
{"formula": "Cu2ZnSnSe4", "space_group": "I-42m", "property": "point defect", "of": {"defect": "Li on Zn's site"}, "method": {"name": "HSE06 supercell at one k-point, with the atoms held where r²SCAN left them after a search in PBEsol, and corrected for its size", "program": "VASP 6.6.1, with our DFT code for the band gap and the permittivities, and pydefect 0.10.1 for the correction", "known_error": "Only two deep acceptors' levels were checked, which were 0.06 and 0.13 eV deeper than measured; those tests had no host whose gap r²SCAN closes."}, "notes": ["Charges from +1 to −1 were calculated, in a supercell of 48 atoms whose images lie 10.7 Å apart. There, at one mean-value k-point, away from Γ, VASP relaxed six defect structures with PBEsol, and then, with r²SCAN, the best at each charge that the defect held. A relaxation stops, often at its first step in the second functional, once it is predicted to gain under 4 meV more in the first or 8 meV in the second, and that gain is counted. One that runs out of steps may have up to 50 meV left. The size correction (after Kumagai and Oba) uses a static permittivity of 10.5 to 11.1 by axis, from our DFT code's perturbation theory with r²SCAN. That functional gives this crystal next to no gap, so the permittivity is a rough one, from a coarse k-mesh that avoids the points of high symmetry, and with the response to a field in HSE06.", "A shallow level's depth isn't the hybrid's own, since the model takes its mass and permittivity from the study in r²SCAN.", "The values leave out spin–orbit coupling.", "The remaining notes are on the crystal's structure and ground state.", "r²SCAN puts Cu's and Ag's filled d levels too high, so such a compound's gap is typically 0.6 to 1.1 eV too narrow, and can close."], "caution": "Some of these results are doubtful; see the notes after them.", "structure": {"cell": {"a": 5.69, "c": 11.417}, "sites": [["Cu", "4d", 0, 0.5, 0.25], ["Zn", "2a", 0, 0, 0], ["Sn", "2b", 0, 0, 0.5], ["Se", "8i", 0.2411, 0.2411, 0.1342]], "relaxed_in": "r²SCAN", "starting_structure": "a calculated one from the Materials Project"}, "values": {"host_band_gap_eV": 0.61, "stable_charges": [0, -1], "transition_levels": [{"charges": "0/-1", "above_valence_band_eV": 0.05, "below_conduction_band_eV": 0.56, "kind": "shallow acceptor"}]}, "ground_state": {"method": "r²SCAN", "program": "our DFT code", "energy_above_hull_meV_per_atom": 9, "magnetic_order": "none"}, "notes_on_the_results": {"notes": ["VASP then ran HSE06 on two of the defect's structures and on the perfect cell, with the atoms held. Those are the states that were stable in r²SCAN or might become so, and the hybrid hasn't tested any other charge. The valence-band top is the perfect cell's highest level, moved by r²SCAN's step from its k-point to the true top, and the gap of 0.6 eV is HSE06's by our DFT code.", "As the Fermi level rises through the gap, the defect's charge goes from 0 to −1. (0/−1) is shallow: no deeper state of its hole was found, and a hydrogen-like model with a calculated band mass of 0.43 free-electron masses binds it by roughly 0.05 eV. No positive state was found to be stable in the gap.", "Counting from the valence-band top, the study from r²SCAN's energies, in the same gap, has (0/−1) shallow, about 0.05 eV from the valence-band top by a hydrogen-like model.", "At a charge of −1, it has 4 Se at 2.52 Å, where Zn had 4 Se at 2.47 Å.", "With so narrow a gap in r²SCAN the bands are far from parabolic, so the band mass is rough, and so is a shallow level's depth. Only the nearest neighbours are listed, so longer bonds may be left out.", "In r²SCAN the crystal's bands meet or nearly do, so its step to the valence-band top is rough.", "Another form of this crystal is 4 meV per atom lower, so this one may be unstable to a distortion that this supercell can't hold."]}, "run_times": {"this_property": ["Our DFT code, r²SCAN single point (8 atoms, 75 k-points): 9 s on 4 vCPUs (AMD EPYC).", "Our DFT code, HSE06 single point with band energies, 2 runs (8 atoms, 75 k-points): 49 s (bands at 2 k-points) and 58 s (bands at 3 k-points) on 16 vCPUs (AMD EPYC).", "Our DFT code, HSE06 single point (8 atoms, 75 k-points): 31 s on 16 vCPUs (AMD EPYC).", "Our DFT code, r²SCAN single point with band energies (8 atoms, 5×5×5 k-mesh, bands at 4 k-points): 9 s on 4 vCPUs (AMD EPYC).", "Our DFT code, r²SCAN DFPT permittivity and Born charges with their ground state, stopped by an error (8 atoms, 75 k-points): 20 s on 16 vCPUs (AMD EPYC).", "Our DFT code, HSE06 DFPT permittivity and Born charges with their ground state (8 atoms, 75 k-points): 19 min on 32 vCPUs (AMD EPYC).", "Our DFT code, r²SCAN DFPT Γ-point phonons with their ground state (8 atoms, 75 k-points): 11 min on 16 vCPUs (AMD EPYC).", "pydefect, finite-size charge corrections, 7 runs: 2 s each on 4 vCPUs, summing to 14 s.", "Its runs, timed or not, include those on the perfect crystal, and the semilocal search for the defect's structures."]}}